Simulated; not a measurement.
{"formula": "Rb2UNp2S6", "space_group": "C2/m", "property": "a calculation that gave no result", "of": {"calculation": "the phonons' Boltzmann equation", "settings": {"functional": "r2SCAN", "temperature": 300, "grain": 100}}, "method": {"name": "the phonons' Boltzmann equation, for the crystal as relaxed in r²SCAN+rVV10", "program": "dft"}, "notes": ["The remaining notes are on the crystal's structure and ground state.", "A partly filled 5f shell has several states in r²SCAN, and a calculation can end in one that is up to 0.1 eV per atom above the lowest, with another gap and another ranking of the magnetic orders.", "The ground state's moments on uranium and neptunium are the spins alone, without the orbital moments that spin–orbit coupling brings. The real moments on uranium and neptunium, and their order, may be quite different, or they may vanish.", "r²SCAN puts the filled 5f levels of uranium and neptunium too high and the empty ones too low, so the real gap may be much wider than r²SCAN's.", "r²SCAN+rVV10 can choose the wrong magnetic order, or give one to a crystal that really has none."], "caution": "The crystal's structure or ground state is in some doubt; see the notes after the results.", "structure": {"cell": {"a": 7.115, "b": 12.337, "c": 8.063, "beta": 107.23}, "sites": [["Rb", "4g", 0, 0.1687, 0], ["U", "2c", 0, 0, 0.5], ["Np", "4h", 0, 0.3331, 0.5], ["S", "4i", 0.2567, 0, 0.311], ["S", "8j", 0.2255, 0.1643, 0.6901]], "relaxed_in": "r²SCAN+rVV10", "starting_structure": "a calculated one from the Alexandria database"}, "ground_state": {"method": "r²SCAN+rVV10", "program": "dft", "energy_above_hull_meV_per_atom": 25, "magnetic_order": "ferrimagnetic", "kind_of_order_is_decided_in_this_method": false}, "notes_on_the_results": {"notes": ["The conductivity isn't settled, since in 1 of the first 2 pairs of displaced supercells the electrons settled with other magnetic moments than the crystal's at rest.", "The remaining notes are on the crystal's structure and ground state.", "The magnetic order is undecided, since most of the net moment is that of U spins, alone or in chains or layers, on which the other spins' couplings largely cancel, and no order was obtained that differs only in that these alternate."]}, "run_times": {"this_calculation": ["Drawing of randomly displaced supercells: 1 s on 4 vCPUs (AMD EPYC).", "r²SCAN+rVV10 single point, with its SCF unconverged, 2 runs (55 atoms, 12 k-points, spin-polarised): 40 min each on 16 vCPUs (Intel Xeon).", "r²SCAN+rVV10 single point, 2 runs (55 atoms, 12 k-points, spin-polarised): 88 min to 1.8 h each on 32 vCPUs (Intel Xeon).", "r²SCAN+rVV10 single point, 2 runs (33 atoms, 3×3×3 k-mesh, spin-polarised): 52 to 76 min each on 16 vCPUs (Intel Xeon).", "Together these used 160 vCPU-hours."]}}